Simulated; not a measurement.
{"step": "cyclo[C(CHC)CCCHCHCH]* → cyclo[C(CC)CCCHCHCH]* + H*", "face": "Mo(321)", "about": "Part of a network of reactions for the thermal atomic layer deposition of Mo on itself. The slab was cut from the crystal at rev-vdW-DF2's lattice (a = 3.149 Å), and is 8.2 Å thick, with its lowest 45% of atoms held. It has narrow (110) terraces, between close-packed steps. In rev-vdW-DF2's tests of this slab with Cl, CO and an adatom, a finer k-mesh than the energies' moved an energy of adsorption by up to 0.02 eV (0.9%), a wider cell (where the site was the same) by 0.010 eV (0.5%), and more held layers by 0.007 eV (0.4%), where the percentages are of those energies' mean size.", "method": "Plane-wave PAW DFT in our DFT code. rev-vdW-DF2 made the structures and vibrations, from starts that learned potentials proposed, and r²SCAN+rVV10, optB88-vdW and RPBE are single points on those structures. optB88-vdW is close kin to rev-vdW-DF2, so their agreement shows little, and RPBE has no dispersion, so it binds large fragments too weakly. A star marks what is adsorbed. Each fragment is alone in its cell on a clean face, where a film that grows is crowded and rough. Energies are electronic, with no zero-point energy unless they say so. The slab is Mo66, with its lowest 30 atoms held, in a cell of 1.11 nm² by 25 Å, with a dipole correction. Its k-mesh is 2×2 shifted for structures and 3×3 for energies, which are extrapolated from a Gaussian smearing of 0.2 eV. Each energy had a search for lower electronic states. rev-vdW-DF2's also tested for a magnet, and the other methods have spin only where it found one. Wavenumbers are with the slab held still, so by the reduced mass the stretch of a bond to one of its atoms is too low, by up to about half where that atom is much the lighter. Reactants and products are each at their lowest found, and apart, from runs that aren't among those timed here. Atoms count as bonded within 1.22 times the sum of their covalent radii plus 0.1 Å, and hollows of different stacking aren't told apart.", "search": "The learned potential PET-MAD began 18 scans and 40 guesses with the bonds half made, and refined the lowest, which it also tried at 24 other places. Another learned potential climbed from 32 copies of the lowest tops. DFT tried 2 of the lowest paths, and a lower one may exist. Moves between sites and conformers are taken to be faster than the step. One calculator jumped between all these structures, which is the likely cause of any warning on its trajectory's energy.", "known_errors": ["Against 15 barriers of small molecules on Ru, Rh, Ir and NiAl, derived from measurements (three are those of functionals that match molecular beams, one of them RPBE), the mean absolute error was 0.41 eV (46% of the mean size) in rev-vdW-DF2, 0.50 (55%) in r²SCAN+rVV10, 0.35 (39%) in optB88-vdW and 0.16 (18%) in RPBE. On average rev-vdW-DF2 put the 7 from the gas 0.56 eV (77%) too low, the 5 splittings on the surface 0.29 eV (31%) too low and the 3 recombinations 0.28 eV (22%) too high. In rev-vdW-DF2, 29 differences between them of over 0.2 eV (0.87 on average) were 58% off, and 86% had the right sign. So rev-vdW-DF2 missed our pass mark (0.2 eV and 25%, with differences under 50% off and 85% right in sign). RPBE met it. Trends between faces are barely tested. No measured case had a halogen, a precursor or a large ligand, or was on Mo or a silicide.", "A random 162 steps were searched again on PET-MAD alone, about three times as hard and from another seed. In rev-vdW-DF2 its top was over 0.1 eV lower (about 14% of a typical barrier) in 24, and that much higher in 11. Only 10 of the lower ones were converged saddles that lead to the products, and those were at most 0.5 eV lower.", "As a test of the program alone, VASP made r²SCAN+rVV10 single points on the same structures for 1099 steps of smaller fragments without spin. Its barriers differed from our DFT code's by a mean 0.004 eV (0.6% of their mean size), and by at most 0.03."], "outcome": "The top is a saddle that was converged on DFT's forces, with a negative curvature along its mode. DFT relaxations from its two sides gave the structures before and after it. Those could stop at 0.05 eV/Å, so either may be a shelf and no true minimum.", "top_above_the_reactants_eV": {"rev-vdW-DF2": 1.03, "r²SCAN+rVV10": 1.06, "optB88-vdW": 1.04, "RPBE": 1.07, "range": "0.04 eV, 4% of their mean size (0.03 eV without RPBE)"}, "reaction_energy_eV": {"rev-vdW-DF2": -0.19, "r²SCAN+rVV10": -0.28, "optB88-vdW": -0.2, "RPBE": -0.18, "range": "0.10 eV, 47% of their mean size (0.09 eV without RPBE)", "signs": "agree"}, "rates": {"about": "By transition-state theory, at kT/h over the highest in free energy of the top and the two sides, with no tunnelling, diffusion or count of equivalent paths. Where two fragments meet, a constant is per site, and is to be multiplied by both coverages. The adsorbate's atoms vibrate harmonically on a rigid slab, with imaginary modes and those under 50 cm⁻¹ raised to that, which understates the entropy of what is loosely bound.", "°C": [200, 300, 400], "forward": {"rev-vdW-DF2_zero_point_change_to_the_top_eV": -0.15, "rev-vdW-DF2_prefactor_over_the_top_at_300_°C_per_s": "1.0e+13", "log10_rate_constant_per_s": {"rev-vdW-DF2": [3.6, 5.3, 6.5], "r²SCAN+rVV10": [3.2, 5.0, 6.2], "optB88-vdW": [3.4, 5.2, 6.4], "RPBE": [3.0, 4.8, 6.1], "range": [0.6, 0.5, 0.4], "range_without_RPBE": [0.4, 0.3, 0.3]}}, "backward": {"rev-vdW-DF2_zero_point_change_to_the_top_eV": -0.05, "rev-vdW-DF2_prefactor_over_the_top_at_300_°C_per_s": "1.0e+13", "log10_rate_constant_per_s": {"rev-vdW-DF2": [0.5, 2.7, 4.3], "r²SCAN+rVV10": [-0.8, 1.7, 3.4], "optB88-vdW": [0.2, 2.5, 4.1], "RPBE": [0.1, 2.4, 4.0], "range": [1.3, 1.0, 0.9], "range_without_RPBE": [1.3, 1.0, 0.9]}}}, "in_rev-vdW-DF2": {"apart": {"cyclo[C(CHC)CCCHCHCH]*": "C to 3 Mo (×2); C to 1 Mo (×5); C to 4 Mo", "cyclo[C(CC)CCCHCHCH]*": "C to 4 Mo; C to 3 Mo; C to 1 Mo (×4); C to 2 Mo (×2)", "H*": "H to 2 Mo"}, "along_the_path": {"before": {"eV_against_the_top_on_the_structures_mesh": -0.94, "parting_C2–H3_Å": 1.1, "bonded": "C to 4 Mo (×2); C to 1 Mo (×5); C to 3 Mo"}, "top": {"eV_against_the_top_on_the_structures_mesh": 0.0, "parting_C2–H3_Å": 1.68, "bonded": "C to 4 Mo; C to 3 Mo; H to 1 Mo; C to 1 Mo (×4); C to 2 Mo (×2)"}, "after": {"eV_against_the_top_on_the_structures_mesh": -1.24, "parting_C2–H3_Å": 3.22, "bonded": "C to 4 Mo; C to 3 Mo; H to 2 Mo; C to 1 Mo (×4); C to 2 Mo (×2)"}}, "at_the_top": {"bonds_to_the_slab_Å": {"C1–Mo(s)": [2.11, 2.19, 2.21, 2.41], "C2–Mo(s)": [2.12, 2.36, 2.47], "H3–Mo(s)": [1.82], "C4–Mo(s)": [2.28], "C5–Mo(s)": [2.14, 2.45], "C6–Mo(s)": [2.18, 2.29], "C7–Mo(s)": [2.42], "C9–Mo(s)": [2.51], "C11–Mo(s)": [2.39]}, "own_bonds_Å": {"C1–C2": 1.43, "C2–C4": 1.45, "C4–C5": 1.48, "C5–C6": 1.43, "C6–C7": 1.46, "C7–C9": 1.41, "C4–C11": 1.43, "C9–C11": 1.44}, "bader_charge_e": -2.66, "bader_charges_e": {"C1": -0.82, "C2": -0.39, "C4": -0.09, "C5": -0.46, "C6": -0.44, "C7": -0.14, "C9": -0.13, "C11": -0.16}, "work_function_eV": {"clean": 4.45, "with_it": 4.28}, "d_band_centre_of_the_bonded_atoms_when_clean_eV": -0.2, "largest_move_of_a_slab_atom_Å": 0.15, "wavenumbers_cm-1": "897i 155 192 227 275 279 292 322 388 399 417 512 539 571 593 613 638 725 759 808 854 928 983 1002 1065 1113 1197 1246 1278 1334 1405 1428 1514 3052 3063 3075", "structure_Å": "C1 0.00 0.00 0.15; C2 -1.22 -0.09 0.88; H3 -1.22 -1.48 1.82; C4 -2.05 1.00 1.36; C5 -1.93 2.25 0.58; C6 -2.95 3.25 0.68; C7 -4.04 3.07 1.63; H8 -4.67 3.92 1.90; C9 -4.16 1.86 2.33; H10 -4.94 1.74 3.09; C11 -3.21 0.79 2.17; H12 -3.28 -0.08 2.82; Mo(s) -1.33 0.54 -1.50; Mo(s) 0.73 -1.33 -1.45; Mo(s) 1.61 1.11 -0.64; Mo(s) -1.24 -2.06 0.09; Mo(s) -3.41 -0.26 0.03; Mo(s) -3.31 2.44 -1.44; Mo(s) -0.37 3.02 -0.65; Mo(s) -2.42 4.91 -0.63; Mo(s) -5.36 1.70 0.12"}}, "run_times": ["a search for a fragment's poses with the learned potential PET-MAD (78 atoms): 797 s on 16 vCPUs (Intel Xeon).", "a search for a step's saddles with the learned potential PET-MAD (78 atoms): 632 s on 16 vCPUs (Intel Xeon).", "rev-vdW-DF2 search for a saddle and its ends in our DFT code, with the learned potential PET-MAD choosing the steps (78 atoms): 750 s on 16 vCPUs (AMD EPYC).", "rev-vdW-DF2 relaxation of a slab in our DFT code (66 atoms): 29 s on 16 vCPUs (AMD EPYC).", "rev-vdW-DF2 single point on a slab in our DFT code, with a search for lower electronic states, 3 runs (66 to 78 atoms): 16 to 300 s each on 16 vCPUs (AMD EPYC).", "r²SCAN+rVV10 single point on a slab in our DFT code, with a search for lower electronic states, 2 runs (66 to 78 atoms): 117 to 388 s each on 16 vCPUs (AMD EPYC, Intel Xeon).", "optB88-vdW single point on a slab in our DFT code, with a search for lower electronic states, 2 runs (66 to 78 atoms): 36 to 141 s each on 16 vCPUs (AMD EPYC, Intel Xeon).", "RPBE single point on a slab in our DFT code, with a search for lower electronic states, 2 runs (66 to 78 atoms): 34 to 51 s each on 16 vCPUs (AMD EPYC).", "searches for saddles and their ends with a learned potential, and not DFT (78 atoms): 24 s on one shared H100.", "rev-vdW-DF2 force constants of an adsorbate by finite differences in our DFT code, 2 runs (78 atoms): 544 to 783 s each on 16 vCPUs (AMD EPYC, Intel Xeon)."]}